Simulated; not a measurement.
{"formula": "Y3MgRh2", "space_group": "P4/mmm", "property": "plasma frequency and Fermi velocity", "method": {"name": "r²SCAN", "program": "The DFT code and BoltzTraP2 26.3.1", "known_error": "In our tests on 28 metals, its plasma frequencies missed the measured ones by 13% in the median and were mostly too high, most of all in the magnets Fe and FeSn, at 1.7 and 2.6 times the measured."}, "notes": ["BoltzTraP2 interpolated the bands from 945 irreducible k-points. The sums over the Fermi surface are at 300 K, without spin–orbit coupling. The plasma frequency is Drude's, unscreened. All electrons are taken to have one mean free path λ, which isn't calculated. Correlations that make electrons heavier are left out."], "values": {"plasma_frequency_eV": 4.35, "rms_fermi_velocity_1e5_m_per_s": 5.39, "resistivity_times_mean_free_path_1e-16_ohm_m2": 15.0, "lowest_plasma_frequency_eV": 3.62, "highest_plasma_frequency_eV": 4.67, "resistivity_times_mean_free_path_along_best_axis_1e-16_ohm_m2": 13.9, "resistivity_times_mean_free_path_along_worst_axis_1e-16_ohm_m2": 18.1}, "structure": {"cell": {"a": 3.473, "c": 11.248}, "sites": [["Y", "1a", 0, 0, 0], ["Y", "2g", 0, 0, 0.2961], ["Mg", "1d", 0.5, 0.5, 0.5], ["Rh", "2h", 0.5, 0.5, 0.1544]], "relaxed_in": "r²SCAN", "starting_structure": "a calculated one from the Alexandria database"}, "ground_state": {"method": "r²SCAN", "program": "dft", "energy_above_hull_meV_per_atom": 47, "magnetic_order": "none"}, "notes_on_the_results": {"notes": ["The plasma frequency is 4.67 eV in the ab plane and 3.62 along c, with a root mean square of 4.35. On their own k-mesh, these sums have 0.56 states per eV and atom at the Fermi level.", "The resistivity times λ is 13.9 × 10⁻¹⁶ Ω m² in the ab plane and 18.1 along c, with a harmonic mean of 15.0."]}, "run_times": {"this_property": ["r²SCAN single point with band energies, 2 runs (6 atoms, 324 k-points): 10 s (bands at 72 k-points) and 14 s (bands at 162 k-points) on 4 vCPUs (AMD EPYC).", "r²SCAN single point with band energies, 5 runs (6 atoms, 324 k-points): from 8 s (bands at 371 k-points) to 11 s (bands at 945 k-points) on 16 vCPUs (AMD EPYC), summing to 45 s.", "BoltzTraP2, band interpolation and Boltzmann transport, 4 runs (6 atoms): from 6 s (6 bands, 72 irreducible k-points) to 9 s (7 bands, 945 irreducible k-points) on 4 vCPUs (Intel Xeon), summing to 29 s.", "Together these used 16 vCPU-minutes."]}}